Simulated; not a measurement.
{"formula": "PdSeS", "space_group": "P3m1", "property": "relaxed structure and formation energy", "method": {"name": "r²SCAN+rVV10", "program": "dft", "known_error": "On layered crystals in our tests, it missed measured formation enthalpies by 0.08 eV per atom and volumes by 1.9% on average. Its competing phases and elements may have used any of our builds. Put on one zero, their energies agreed within 0.13 meV per atom in nine of ten, but about one magnetic run in fifty ended in another state."}, "notes": ["A learned potential took the relaxation's first steps, and DFT finished it. No distortion of lower symmetry was looked for, except any that an order of spins or orbitals brings, so the crystal may be unstable against one.", "The hull is built from a list of measured and predicted phases of these elements, in the same method. Most of those were relaxed by a learned potential and then loosely by DFT, which in a few left the potential's cell as it was.", "In our tests the cohesive energies of 22 transition metals missed by 0.4 eV per atom on average, and a compound carries its elements' errors in proportion.", "The states at the Fermi level are averaged over about 0.1 eV.", "The formation energy is relative to fcc Pd (ferromagnetic in r²SCAN+rVV10, unlike the real metal; the moments lower that metal by about 10 meV per Pd atom), trigonal Se and orthorhombic S₈."], "structure": {"cell": {"a": 3.657, "c": 4.802}, "sites": [["Pd", "1a", 0, 0, 0], ["Se", "1b", "1/3", "2/3", 0.2763], ["S", "1c", "2/3", "1/3", 0.7498]], "relaxed_in": "r²SCAN+rVV10", "before_relaxation": {"source": "a calculated one from the Alexandria database", "space_group": "P3m1", "cell": {"a": 3.705, "c": 4.797}, "sites": [["Pd", "1a", 0, 0, 0], ["Se", "1b", "1/3", "2/3", 0.2783], ["S", "1c", "2/3", "1/3", 0.7495]]}}, "values": {"formation_energy_eV_per_atom": -0.282, "energy_above_hull_meV_per_atom": 51, "cohesive_energy_eV_per_atom": 3.69, "band_gap_eV": 0.0, "states_at_fermi_level_per_eV_per_atom": 0.35, "unenhanced_sommerfeld_coefficient_mJ_per_K2_per_mol_of_atoms": 0.82, "density_g_per_cm3": 6.49, "volume_Å3_per_atom": 18.54, "magnetic_order": "none", "dimensions_of_bonding": 2, "is_polar": true, "nearest_neighbours_Å": {"Pd–S": 2.43, "Pd–Se": 2.49}, "neighbours": {"Pd": "3 S at 2.43 Å and 3 Se at 2.49 Å [PdS₃Se₃ octahedron, angles 84 to 98°]", "Se": "3 Pd at 2.49 Å", "S": "3 Pd at 2.43 Å"}, "shortest_distances_of_other_pairs_Å": {"Pd–Pd": 3.66}, "lowest_mixture_of_other_formulas": [{"formula": "PdS2", "space_group": "Pbca", "share_of_atoms": 0.5, "formation_energy_eV_per_atom": -0.343, "structure_is_from": "the Materials Project"}, {"formula": "PdSe2", "space_group": "P-3m1", "share_of_atoms": 0.5, "formation_energy_eV_per_atom": -0.323, "structure_is_by_analogy": true}], "energy_above_that_mixture_meV_per_atom": 51}, "measured": ["Measured on PdSeS (alloy, Pbca): band gap 0.65 eV.", "Measured on PdSSe (PdS2 type): band gap 0.65 eV."], "notes_on_the_results": {"notes": ["Through its 3 Se and 3 S, Pd shares edges with 6 Pd.", "The strongest bonds, judged by their lengths, form layers, and the shortest contact between those is Se–S at 3.10 Å.", "Another structure of this formula, one from the Materials Project in space group P2_12_12_1, lies 37 meV per atom below the crystal. That structure has a formation energy of −0.318 eV per atom and 20.5 Å³ per atom, and is listed with 12 atoms in its primitive cell. On its own mesh of k-points, that structure's gap is 0.2 eV in r²SCAN+rVV10 (a full calculation, which looks between those k-points, may find it up to 1 eV narrower, or closed).", "The PdSe₂ in the mixture lies 9 meV per atom below a measured form, which is in space group Pbca (COD 1539273).", "No lower state came from starting with parallel spins."]}, "run_times": {"relaxation_and_ground_state": ["The learned potential PET-MAD, first guess at the structure, which DFT may not use (3 atoms): 8 s on 4 vCPUs (AMD EPYC).", "r²SCAN+rVV10 single point, 4 runs (3 atoms): from 6 s (144 k-points, spin-polarised) to 10 s (800 k-points, spin-polarised, light settings) on 4 vCPUs (Intel Xeon), summing to 31 s.", "r²SCAN+rVV10 relaxation (3 atoms, 800 k-points, 8 steps): 20 s on 4 vCPUs (Intel Xeon).", "r²SCAN+rVV10 relaxation (3 atoms, 3,888 k-points, 7 steps): 23 s on 16 vCPUs (Intel Xeon).", "r²SCAN+rVV10 single point with band energies (3 atoms, 864 k-points, bands at 394 k-points): 19 s on 4 vCPUs (Intel Xeon).", "Together these used 11 vCPU-minutes."]}}